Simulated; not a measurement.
{"formula": "SrMn(PO4)2", "space_group": "P-3", "property": "magnetocrystalline anisotropy and orbital moments", "method": {"name": "r²SCAN with spin–orbit coupling, in the projected form, by second variation", "program": "dft", "known_error": "On insulators with first-row d³ or high-spin d⁵ ions in our tests, it missed the measured anisotropy by up to 0.35 meV per magnetic atom. On eight of those in the DFT code, second variation missed by up to 0.13 meV, which was half of that crystal's measured value, and gave the wrong sign for one with a tiny anisotropy. r²SCAN has no unique form for spins that can tilt. On 60 random magnets with small cells, in the DFT code but with older PAW data and coarser k-meshes, the spin–orbit part in its multicollinear form, which we trust less, differed from the projected form's by a median of 21%, and had the other sign for 6. In the projected form, second variation came within 10% of self-consistent runs for 56 of the 58 of those that had both."}, "notes": ["These values belong to the calculated collinear order, which may well not be the real one, and another order would have others.", "The anisotropy is for 0 K, and includes the dipolar energy. We haven't tested the orbital moments against measurements.", "The remaining notes are on the crystal's structure and ground state.", "In our tests on oxides, the gap in r²SCAN with a U missed measured ones by 0.5 eV on average, and was about as often too wide as too narrow.", "r²SCAN+U can choose the wrong magnetic order, or give one to a crystal that really has none."], "caution": "Some of these results are doubtful; see the notes after them.", "values": {"anisotropy_constant_MJ_per_m3": 0.0082, "anisotropy_energy_meV_per_magnetic_atom": 0.0073, "easy_axis": "c", "direction_is_clear_of_the_known_error": false, "spin_magnetisation_T": 0.25, "orbital_moments_μB": {"spins along c": {"Mn": -0.016}, "spins along a": {"Mn": -0.016}}}, "structure": {"cell": {"a": 4.75, "c": 7.247}, "sites": [["Sr", "1a", 0, 0, 0], ["Mn", "1b", 0, 0, 0.5], ["P", "2d", "1/3", "2/3", 0.2756], ["O", "2d", "1/3", "2/3", 0.067], ["O", "6g", 0.0504, 0.3358, 0.3415]], "relaxed_in": "r²SCAN+U (U = 1.7 eV on Mn)", "starting_structure": "a calculated one from the Alexandria database"}, "ground_state": {"method": "r²SCAN+U", "program": "dft", "energy_above_hull_meV_per_atom": 16, "magnetic_order": "ferromagnetic", "kind_of_order_is_decided_in_this_method": false}, "notes_on_the_results": {"notes": ["Spin–orbit coupling is added to the collinear state by second variation. In r²SCAN the spin moments within atomic spheres are Mn 2.49 μB. This calculation leaves out the U, so its moments and gap differ from the ground state's. Without spin–orbit coupling, and on a rough k-mesh, the gap is about 2.5 eV.", "The easy axis comes out as c. Spins at right angles to it, along a, cost 0.0073 meV per magnetic atom more, so K = 0.0082 MJ/m³. K is less than semilocal functionals usually miss by in an insulator, so which direction is easier isn't settled.", "In meV per magnetic atom, the energy along a less that along c is made of +0.0202 from spin–orbit coupling in second variation and −0.0129 from the dipolar fields between the atoms (without a sample's shape). Half the change in each element's spin–orbit energy is Sr −0.0012, Mn +0.0143, P +0.0014, O +0.0059. That splits what two elements cause together equally between them, and would add up to the first part if second order were exact.", "Orbital moments are means over a site's atoms, projected on orthogonalised (Löwdin) atomic orbitals, in second variation, and positive where parallel to the atom's spin.", "The anisotropy field 2|K|/M would be 0.084 T and the hardness 0.41, but no field, magnetic hardness or energy product is given as a value, since K's sign isn't settled.", "The dipolar part is summed over the spin density of the run without spin–orbit coupling. It leaves out each atom's field on itself, taking an atom to be all the points that lie nearest to it. With touching spheres as the atoms, it would be −0.0162 meV per magnetic atom, in place of −0.0129.", "In its projected form, r²SCAN sees the spin density only along the direction that is being tested, so a tilt of the spins away from that direction has no exchange field.", "The finest k-mesh has 648 points, with a smearing of 0.05 eV. The directions are compared by their free energies at that smearing. The PAW data and the cutoff, of 594 eV, are the defaults of the DFT code.", "The remaining notes are on the crystal's structure and ground state.", "The crystal lies 16 meV per atom above another structure of this formula, one from OQMD in space group C2/m.", "The magnetic order is undecided, since the lowest states are too close to rank with confidence."]}, "run_times": {"this_property": ["r²SCAN single point (12 atoms, 81 k-points, spin-polarised): 15 s on 4 vCPUs (Intel Xeon).", "NumPy and SciPy, dipolar sum over the spin density: 9 s on 4 vCPUs (Intel Xeon).", "r²SCAN single point with force-theorem magnetic anisotropy, continued from the converged state (12 atoms, 81 k-points, 648-point k-mesh for the non-self-consistent bands, spin-polarised): 98 s on 4 vCPUs (Intel Xeon).", "Together these used 8.1 vCPU-minutes."]}}